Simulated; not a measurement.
{"material": "amorphous SiO₂/largely crystalline HfO₂ with an oxide layer of 50% Ca and 50% Pr", "family": "dipole layers between amorphous silica and largely crystalline hafnia", "design": {"dopant": "Pr", "codopant": "Ca", "share": 50}, "added_cations_1e14_per_cm2": {"Ca": 3.63, "Pr": 3.63}, "method": "Learned potentials made this structure. NEP89 quenched the two films, and PET-MAD relaxed them, and then, with every mass set to 25 u, melted the middle of the stack at 5000 K, held it at 3200 K for 4.5 ps, cooled it to 1400 K in 9 ps and then to 100 K, and relaxed it. r²SCAN in our DFT code at 500 eV (PAW, Γ point, dipole correction) then relaxed it for up to 12 steps, towards 0.12 eV/Å. Atoms tagged 0 stayed where the potentials put them, and those tagged 2 moved as one body. The undoped stacks' and crystalline oxides' values were calculated beforehand in our DFT code, with the same PAW files. A threshold shift is the vacuum step of a blank, which is the same stack with a layer of HfO₂, less this stack's. The learned potential is poor for open 4f shells, so it melted La in place of Pr, and only the DFT relaxation tells the two apart. There Pr is trivalent, with its 4f electrons held in the core, so their levels are left out of the gap.", "check_against_measurements": "This method missed its check: for six elements, differences between mean shifts were 0.32 V off, where 0.25 was allowed and predicting no change gives 0.44. That supports a large change's direction, and not its size. The other quantities are unchecked. No measured shift was compared for Ca. No measured shift was compared for Pr.", "limits": "There is no silicon channel, gate metal or fixed charge, and the layer was put at the interface by hand. The potentials have no explicit long-range electrostatics. PET-MAD's energies favour large dipoles more than r²SCAN's do, so it probably exaggerates differences between layers. The slab's free faces can set its gap. The melt's height is fixed by an assumed volume for each oxide, which the added thickness mostly repeats.", "note": "This is one small glass. Its step scatters from glass to glass by 0.6 to 1.2 V, depending on the layer, so only the mean of many is a prediction. A state's shares are as our DFT code divides it among the atoms, and another division would give other shares.", "caution": "Some of these results are doubtful; see the notes after them.", "zero_of_the_shifts": "The blank only adds HfO₂ to HfO₂, which should shift nothing, yet its vacuum step lies 0.26 ± 0.05 V from that of the stack with no layer, for an unknown cause. So the zero of these shifts is unsure by about that much, and those from the blank were mostly more negative than the measured ones.", "threshold_shift_of_all_cells_V": {"mean": -0.807, "standard_error": 0.086, "cells": 125, "mean_from_the_stack_with_no_layer": -0.549}, "r2SCAN": {"vacuum_step_hafnia_less_silica_eV": -0.419, "slab_gap_eV": 3.903, "highest_filled_state_shares": {"O": 0.96, "Si": 0.0, "Hf": 0.04, "Pr": 0.0, "Ca": 0.0}, "lowest_empty_state_shares": {"O": 0.52, "Si": 0.02, "Hf": 0.34, "Pr": 0.09, "Ca": 0.02}, "threshold_shift_V": -1.257, "largest_force_left_eV_per_angstrom": 0.103, "dopants": {"Ca": {"effective_coordination_number": 5.49, "oxygen_bond_angstrom": 2.364, "share_of_its_oxygens_on_Si": 0.57, "share_of_its_oxygens_on_Hf": 0.57}, "Pr": {"effective_coordination_number": 4.57, "oxygen_bond_angstrom": 2.381, "share_of_its_oxygens_on_Si": 0.53, "share_of_its_oxygens_on_Hf": 0.53}}, "Si_O_Si_bridges": 40, "oxygens_on_one_Si": 16, "O_O_bonds": 0}, "structure_from_the_learned_potentials": {"cell_angstrom": [10.5, 10.5, 29.0], "elements": "O O O O Si O O Si Si Si O O Si O O O O Si Si O O O O O Si Si O Si O O O O O Si Si Si O Si Si Si Si O O O O O O Si O O O O O O O O O O Si Si Si O O Si O O Si O O O Si O O O Hf O O Hf O O O Hf O O Hf O Hf Hf O O O O Hf Hf Hf O O O Hf Hf O O O O O O O Hf Hf Hf Hf O O Hf Hf O O O O Hf O O Hf Hf O Hf O Hf O O O Hf O O O O O O Hf O O O O O Pr O O Pr Ca O O O O O O Ca O Ca O Pr Pr Ca", "tags": "010010111110011101101110100110101000000001110010011010100001000001101110212112121222212221121112211222222211111112221111121121121212121222221211111111111111111111", "positions_angstrom": [[6.782, 2.084, 7.505], [8.353, 10.048, 12.759], [2.41, 1.189, 8.302], [6.141, 0.869, 5.265], [1.575, 5.086, 11.987], [6.708, 7.78, 6.534], [5.156, 9.078, 9.947], [0.25, 2.491, 11.281], [10.271, 5.011, 9.757], [0.355, 1.095, 15.751], [3.76, 2.453, 15.24], [4.824, 8.987, 5.386], [7.979, 6.825, 6.952], [5.601, 5.13, 12.58], [4.647, 6.346, 9.612], [1.125, 5.517, 10.499], [10.348, 5.186, 8.187], [2.284, 0.502, 9.765], [8.371, 7.301, 9.889], [9.706, 1.882, 7.908], [5.513, 0.099, 12.312], [8.528, 9.251, 18.4], [9.017, 5.863, 10.298], [5.014, 4.557, 7.702], [5.107, 10.467, 10.775], [10.426, 5.354, 6.572], [1.465, 5.712, 6.12], [4.63, 1.27, 15.91], [2.037, 9.438, 9.397], [2.702, 5.34, 8.398], [10.088, 3.445, 10.142], [10.083, 3.88, 6.015], [9.64, 2.19, 12.389], [9.359, 0.531, 8.742], [7.016, 2.098, 5.892], [4.957, 0.007, 5.993], [5.346, 5.989, 5.444], [6.513, 0.741, 8.362], [1.21, 9.049, 8.025], [5.143, 7.518, 6.053], [9.977, 2.309, 6.361], [6.872, 7.234, 10.439], [0.39, 9.458, 12.285], [4.7, 2.767, 12.559], [9.336, 6.486, 6.076], [7.905, 10.429, 8.381], [1.23, 1.357, 10.648], [2.366, 6.455, 7.271], [0.948, 1.643, 6.026], [3.578, 0.568, 10.736], [6.073, 1.017, 9.912], [7.331, 5.355, 7.141], [9.126, 8.469, 10.665], [8.602, 1.874, 5.552], [4.289, 3.863, 10.239], [1.222, 7.476, 7.816], [6.362, 3.542, 5.492], [3.753, 7.246, 6.917], [2.174, 0.802, 6.706], [5.289, 7.535, 10.493], [5.979, 4.816, 6.422], [10.334, 9.829, 8.301], [5.356, 10.391, 7.591], [4.13, 4.898, 9.019], [1.809, 9.721, 6.678], [4.072, 10.427, 15.176], [4.499, 4.191, 11.849], [3.577, 0.885, 5.886], [9.318, 0.537, 10.409], [4.606, 7.638, 11.926], [9.489, 9.756, 11.587], [8.545, 7.534, 8.272], [7.731, 5.51, 21.908], [4.537, 7.126, 17.716], [2.479, 6.629, 22.205], [3.791, 4.262, 18.22], [6.306, 4.112, 16.64], [9.481, 1.377, 22.206], [5.887, 9.494, 16.867], [7.729, 8.036, 21.716], [2.567, 9.148, 17.185], [4.229, 4.045, 23.305], [4.221, 2.789, 21.722], [5.98, 8.002, 23.668], [2.479, 1.38, 22.206], [7.939, 3.187, 14.408], [5.981, 6.628, 22.2], [4.228, 9.294, 23.303], [2.482, 5.195, 23.735], [9.034, 7.454, 15.461], [8.939, 3.991, 17.408], [0.726, 8.035, 21.719], [7.792, 2.715, 16.363], [0.713, 7.802, 19.521], [4.331, 2.862, 19.616], [5.982, 5.193, 23.728], [0.727, 2.786, 21.724], [4.017, 9.851, 19.211], [5.999, 0.134, 18.565], [5.98, 1.378, 22.205], [9.48, 2.75, 23.676], [2.477, 8.002, 23.674], [5.979, 10.442, 23.731], [2.48, 10.444, 23.732], [4.229, 0.263, 21.913], [7.729, 2.786, 21.721], [7.564, 1.415, 18.043], [9.446, 5.978, 16.843], [9.519, 0.48, 18.359], [2.366, 0.213, 18.436], [4.358, 7.962, 19.605], [2.519, 7.099, 20.003], [0.309, 5.161, 15.693], [0.729, 9.291, 23.303], [7.73, 9.29, 23.301], [9.48, 10.44, 23.733], [4.376, 1.321, 17.569], [0.364, 6.835, 17.858], [5.912, 6.645, 20.006], [4.116, 8.565, 16.137], [5.695, 7.688, 14.814], [7.73, 0.261, 21.914], [5.655, 5.342, 18.06], [4.433, 6.675, 13.648], [9.479, 7.999, 23.671], [7.695, 7.739, 19.49], [2.688, 1.647, 19.877], [7.731, 4.044, 23.301], [5.749, 1.486, 20.051], [9.479, 5.193, 23.73], [6.194, 1.494, 15.464], [0.73, 4.042, 23.308], [0.697, 9.77, 19.15], [5.979, 2.753, 23.673], [9.472, 6.943, 20.107], [0.73, 0.259, 21.913], [0.732, 5.508, 21.914], [2.478, 2.753, 23.678], [9.482, 6.627, 22.201], [4.221, 8.038, 21.719], [9.452, 1.452, 19.995], [4.229, 5.512, 21.913], [0.66, 10.182, 15.099], [9.231, 1.077, 16.176], [7.378, 1.636, 12.582], [0.884, 2.42, 15.031], [6.233, 9.1, 19.764], [7.495, 9.069, 15.215], [10.089, 3.909, 13.94], [1.304, 3.46, 12.137], [6.02, 4.051, 19.499], [3.186, 5.181, 12.209], [3.914, 5.251, 15.002], [0.762, 5.868, 13.092], [7.556, 6.436, 17.925], [5.54, 3.801, 14.546], [3.014, 7.837, 14.543], [3.394, 1.045, 13.205], [0.889, 1.203, 17.355], [0.682, 8.09, 14.184], [2.359, 4.156, 16.226], [8.118, 3.279, 19.609]]}, "structure_after_r2SCAN": {"cell_angstrom": [10.5, 10.5, 29.0], "elements": "O O O O Si O O Si Si Si O O Si O O O O Si Si O O O O O Si Si O Si O O O O O Si Si Si O Si Si Si Si O O O O O O Si O O O O O O O O O O Si Si Si O O Si O O Si O O O Si O O O Hf O O Hf O O O Hf O O Hf O Hf Hf O O O O Hf Hf Hf O O O Hf Hf O O O O O O O Hf Hf Hf Hf O O Hf Hf O O O O Hf O O Hf Hf O Hf O Hf O O O Hf O O O O O O Hf O O O O O Pr O O Pr Ca O O O O O O Ca O Ca O Pr Pr Ca", "tags": "010010111110011101101110100110101000000001110010011010100001000001101110212112121222212221121112211222222211111112221111121121121212121222221211111111111111111111", "positions_angstrom": [[6.782, 2.084, 7.505], [8.437, 10.035, 12.765], [2.41, 1.189, 8.302], [6.141, 0.869, 5.265], [1.659, 5.148, 11.915], [6.708, 7.78, 6.534], [5.239, 9.085, 9.933], [0.323, 2.508, 11.272], [10.304, 5.015, 9.755], [0.791, 1.104, 15.571], [4.066, 2.374, 15.321], [4.824, 8.987, 5.386], [7.979, 6.825, 6.952], [5.698, 5.064, 12.479], [4.645, 6.358, 9.572], [1.186, 5.53, 10.425], [10.348, 5.186, 8.187], [2.324, 0.488, 9.768], [8.375, 7.287, 9.886], [9.706, 1.882, 7.908], [5.613, 0.074, 12.306], [8.693, 9.26, 18.359], [9.061, 5.873, 10.307], [5.014, 4.557, 7.702], [5.152, 10.464, 10.791], [10.426, 5.354, 6.572], [1.465, 5.712, 6.12], [5.014, 1.198, 15.895], [2.049, 9.432, 9.387], [2.702, 5.34, 8.398], [10.117, 3.452, 10.147], [10.083, 3.88, 6.015], [9.772, 2.137, 12.4], [9.359, 0.531, 8.742], [7.016, 2.098, 5.892], [4.957, 0.007, 5.993], [5.346, 5.989, 5.444], [6.513, 0.741, 8.362], [1.21, 9.049, 8.025], [5.143, 7.518, 6.053], [9.977, 2.309, 6.361], [6.879, 7.162, 10.428], [0.44, 9.394, 12.208], [4.694, 2.726, 12.572], [9.336, 6.486, 6.076], [7.905, 10.429, 8.381], [1.273, 1.37, 10.621], [2.366, 6.455, 7.271], [0.948, 1.643, 6.026], [3.611, 0.521, 10.741], [6.08, 1.042, 9.906], [7.331, 5.355, 7.141], [9.082, 8.486, 10.648], [8.602, 1.874, 5.552], [4.295, 3.84, 10.213], [1.222, 7.476, 7.816], [6.362, 3.542, 5.492], [3.753, 7.246, 6.917], [2.174, 0.802, 6.706], [5.31, 7.533, 10.456], [5.979, 4.816, 6.422], [10.334, 9.829, 8.301], [5.356, 10.391, 7.591], [4.13, 4.898, 9.019], [1.809, 9.721, 6.678], [4.347, 10.348, 15.284], [4.538, 4.131, 11.826], [3.577, 0.885, 5.886], [9.332, 0.527, 10.408], [4.604, 7.641, 11.877], [9.535, 9.74, 11.56], [8.545, 7.534, 8.272], [8.133, 5.317, 21.759], [4.888, 6.975, 17.6], [2.881, 6.436, 22.056], [4.14, 4.104, 18.131], [6.63, 3.963, 16.537], [9.883, 1.184, 22.057], [6.244, 9.347, 16.753], [8.131, 7.843, 21.567], [2.751, 8.865, 17.131], [4.631, 3.852, 23.156], [4.623, 2.595, 21.573], [6.382, 7.808, 23.519], [2.881, 1.187, 22.057], [8.12, 3.196, 14.263], [6.383, 6.434, 22.051], [4.631, 9.101, 23.154], [2.884, 5.002, 23.586], [9.403, 7.568, 15.368], [9.321, 3.925, 17.116], [1.128, 7.842, 21.57], [8.124, 2.636, 16.194], [1.11, 7.643, 19.394], [4.748, 2.607, 19.422], [6.385, 5.0, 23.58], [1.13, 2.593, 21.575], [4.424, 9.666, 18.891], [6.518, -0.079, 18.458], [6.382, 1.185, 22.056], [9.882, 2.557, 23.528], [2.879, 7.809, 23.525], [6.382, 10.249, 23.582], [2.883, 10.251, 23.584], [4.631, 0.07, 21.764], [8.131, 2.592, 21.572], [7.988, 1.338, 17.841], [9.77, 5.975, 16.673], [9.878, 0.363, 18.182], [2.668, 0.005, 18.324], [4.74, 7.816, 19.483], [2.905, 6.931, 19.862], [0.646, 5.258, 15.505], [1.131, 9.098, 23.155], [8.132, 9.097, 23.153], [9.882, 10.247, 23.584], [4.967, 1.284, 17.549], [0.7, 6.686, 17.75], [6.292, 6.457, 19.856], [4.397, 8.447, 16.117], [5.922, 7.583, 14.683], [8.132, 0.068, 21.766], [5.982, 5.185, 17.972], [4.594, 6.626, 13.577], [9.881, 7.806, 23.522], [8.048, 7.59, 19.381], [3.082, 1.406, 19.746], [8.133, 3.851, 23.152], [6.215, 1.279, 19.927], [9.881, 5.0, 23.582], [6.528, 1.35, 15.248], [1.132, 3.849, 23.159], [0.988, 9.614, 19.03], [6.381, 2.56, 23.524], [9.849, 6.814, 19.963], [1.132, 0.066, 21.764], [1.134, 5.315, 21.766], [2.88, 2.559, 23.529], [9.884, 6.434, 22.053], [4.623, 7.845, 21.57], [9.851, 1.323, 19.808], [4.631, 5.319, 21.765], [1.424, 10.442, 14.682], [9.67, 0.923, 15.945], [7.47, 1.623, 12.55], [1.183, 2.56, 15.023], [6.553, 8.905, 19.727], [7.671, 9.032, 14.966], [10.286, 3.935, 13.895], [1.35, 3.531, 12.091], [6.387, 3.861, 19.363], [3.264, 5.174, 12.176], [4.142, 5.2, 14.946], [0.863, 6.003, 12.97], [7.911, 6.31, 17.796], [5.74, 3.754, 14.478], [3.236, 7.794, 14.52], [3.357, 0.953, 13.431], [1.308, 1.048, 17.183], [0.945, 8.122, 14.106], [2.624, 4.144, 16.206], [8.481, 3.13, 19.47]]}, "notes_on_the_results": {"known_limit": "Where our DFT code holds a lanthanide's 4f shell in the core, it uses pslibrary's PAW files with an added f projector. That projector was set by agreement with VASP, so a repeat in VASP isn't wholly independent. "}, "run_times": ["melt and quench of 2 cells with the learned potential PET-MAD, 64 runs (162 atoms): 2,072 to 5,404 s each on 4 vCPUs (AMD EPYC, Intel Xeon).", "r²SCAN relaxation in our DFT code, 126 runs (162 atoms): 146 to 1,388 s each on 16 vCPUs (AMD EPYC, Intel Xeon).", "HSE06 single point in our DFT code, 4 runs (162 atoms): 453 to 1,267 s each on 16 vCPUs (AMD EPYC, Intel Xeon)."]}